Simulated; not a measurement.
{"material": "amorphous SiO₂/largely crystalline HfO₂ with an oxide layer of 50% Ac and 50% Tl, at 3.6×10¹⁴ cations/cm²", "family": "thinner and thicker dipole layers between amorphous silica and largely crystalline hafnia", "design": {"dopant": "Ac", "codopant": "Tl", "share": 50, "cations": 4}, "added_cations_1e14_per_cm2": {"Ac": 1.81, "Tl": 1.81}, "method": "Learned potentials made this structure. NEP89 quenched the two films, and PET-MAD relaxed them, and then, with every mass set to 25 u, melted the middle of the stack at 5000 K, held it at 3200 K for 4.5 ps, cooled it to 1400 K in 9 ps and then to 100 K, and relaxed it. r²SCAN at 500 eV (PAW, Γ point, dipole correction) then relaxed it for up to 12 steps, towards 0.12 eV/Å. Atoms tagged 0 stayed where the potentials put them, and those tagged 2 moved as one body. The undoped stacks' and crystalline oxides' values were calculated beforehand in the DFT code, with the same PAW files. A threshold shift is the vacuum step of a blank, which is the same stack with a layer of HfO₂, less this stack's. The blank's layer has as many cations as this one. What HSE06 adds to the blank is taken from a blank with eight. No cell was tested for whether bonds still join the silica to the hafnia.", "check_against_measurements": "At this dose the method failed its check. With La, Al and Y, mean shifts from the blank were 0.165 V off, where predicting no shift gives 0.166, though the three came out in the measured order. From the stack with no layer, which wasn't the check's zero, they were 0.05 V off. The measured values were interpolated or scaled from other doses, and the other elements and quantities are unchecked at this one. No measured shift was compared for Ac. No measured shift was compared for Tl.", "limits": "There is no silicon channel, gate metal or fixed charge, and the layer was put at the interface by hand. The potentials have no explicit long-range electrostatics. PET-MAD's energies favour large dipoles more than r²SCAN's do, so it probably exaggerates differences between layers. The slab's free faces can set its gap. The melt's height is fixed by an assumed volume for each oxide, which the added thickness mostly repeats.", "note": "This is one small glass. Its step scatters from glass to glass by 0.6 to 1.2 V, depending on the layer, so only the mean of many is a prediction. A state's shares are as the DFT code divides it among the atoms, and another division would give other shares.", "zero_of_the_shifts": "The blank only adds HfO₂ to HfO₂, which should shift nothing, yet its vacuum step lies 0.21 ± 0.05 V from that of the stack with no layer, for an unknown cause. So the zero of these shifts is unsure by about that much, and those from the blank were mostly more negative than the measured ones.", "threshold_shift_of_all_cells_V": {"mean": -0.551, "standard_error": 0.073, "cells": 127, "mean_from_the_stack_with_no_layer": -0.332}, "r2SCAN": {"vacuum_step_hafnia_less_silica_eV": -0.823, "slab_gap_eV": 4.137, "highest_filled_state_shares": {"O": 0.71, "Si": 0.0, "Hf": 0.03, "Tl": 0.24, "Ac": 0.01}, "lowest_empty_state_shares": {"O": 0.4, "Si": 0.0, "Hf": 0.6, "Tl": 0.0, "Ac": 0.0}, "threshold_shift_V": -1.132, "largest_force_left_eV_per_angstrom": 0.075, "dopants": {"Ac": {"effective_coordination_number": 5.0, "oxygen_bond_angstrom": 2.471, "share_of_its_oxygens_on_Si": 0.3, "share_of_its_oxygens_on_Hf": 0.7}, "Tl": {"effective_coordination_number": 5.47, "oxygen_bond_angstrom": 2.801, "share_of_its_oxygens_on_Si": 0.43, "share_of_its_oxygens_on_Hf": 0.71}}, "Si_O_Si_bridges": 45, "oxygens_on_one_Si": 6, "O_O_bonds": 0}, "structure_from_the_learned_potentials": {"cell_angstrom": [10.5, 10.5, 28.0], "elements": "O O O O O Si O Si O O O O Si O Si O Si O Si O O O O Si O Si Si Si O Si O O O Si O Si Si O Si Si O O Si O O Si O Si O O O O O O O Si Si O O O O Si O O O O O O Si O O Si O O O O Hf O Hf Hf Hf Hf O O O O O O O Hf O O O O O O Hf O Hf Hf O O O O O O Hf O O O O Hf O Hf O O O Hf O Hf O O O O Hf O O O O O Hf Hf Hf O O Hf Hf O O Hf O Hf Hf Hf O O Tl O Ac Ac O Tl", "tags": "11101000101010011001111111101001000111111101001000110011101000000100001011211122222121222121112122121111212211212121222222112212221211111211211211111111", "positions_angstrom": [[4.435, 1.604, 10.481], [2.457, 7.77, 9.994], [3.44, 3.542, 12.128], [7.817, 4.798, 8.029], [9.707, 3.381, 11.498], [1.522, 1.25, 6.278], [5.402, 3.393, 7.772], [4.64, 0.647, 6.409], [5.894, 10.211, 12.495], [2.52, 8.545, 5.458], [3.941, 4.597, 9.817], [1.077, 5.396, 6.759], [4.466, 0.347, 9.451], [9.558, 6.74, 7.99], [8.636, 4.002, 6.873], [9.516, 1.337, 9.793], [2.732, 7.575, 11.595], [3.071, 0.876, 6.164], [10.462, 2.067, 8.632], [3.92, 8.652, 11.974], [1.367, 7.579, 12.468], [7.77, 6.604, 10.072], [2.793, 0.983, 12.446], [0.248, 4.13, 10.514], [9.63, 1.269, 12.75], [10.396, 7.969, 13.214], [5.433, 9.012, 11.48], [1.106, 8.886, 6.176], [7.528, 5.653, 12.65], [4.436, 5.568, 5.777], [0.708, 10.421, 5.715], [0.903, 3.004, 9.588], [4.964, 9.688, 5.776], [10.241, 6.297, 6.571], [1.336, 2.779, 5.673], [6.567, 1.177, 12.656], [3.102, 4.789, 11.185], [7.494, 1.687, 11.43], [3.914, 2.01, 11.982], [9.125, 1.882, 11.317], [3.536, 6.178, 11.869], [9.826, 5.144, 9.761], [2.011, 4.146, 6.305], [9.186, 7.7, 12.126], [1.316, 8.785, 7.802], [4.153, 4.334, 8.257], [8.548, 3.385, 14.145], [5.995, 3.208, 6.248], [0.04, 7.7, 5.793], [4.352, 5.691, 7.398], [10.002, 7.138, 14.589], [7.377, 1.028, 14.054], [7.597, 3.036, 6.142], [9.241, 5.176, 5.903], [2.973, 10.234, 9.339], [8.851, 1.82, 14.143], [7.801, 6.887, 11.704], [9.753, 3.099, 7.614], [7.718, 5.692, 16.851], [5.626, 4.54, 5.383], [3.855, 8.33, 7.697], [4.02, 8.399, 6.067], [4.667, 7.1, 5.331], [5.421, 1.825, 5.644], [1.115, 1.322, 7.823], [5.439, 9.661, 10.014], [2.792, 3.655, 7.658], [5.012, 0.698, 7.994], [2.661, 8.774, 8.719], [3.067, 4.83, 5.263], [1.487, 4.911, 11.166], [8.626, 5.834, 8.959], [3.038, 9.4, 14.582], [4.389, 0.368, 16.946], [2.397, 2.015, 22.736], [2.155, 1.615, 15.2], [4.196, 9.428, 18.581], [5.884, 0.369, 19.101], [7.647, 8.413, 22.309], [2.395, 5.826, 21.213], [0.646, 8.414, 22.311], [0.647, 3.162, 22.311], [7.647, 6.94, 20.921], [0.077, 5.313, 16.758], [0.646, 9.664, 20.726], [9.721, 1.381, 15.393], [0.647, 1.691, 20.921], [5.898, 7.268, 22.735], [0.647, 4.414, 20.728], [6.023, 6.994, 17.289], [9.394, 9.707, 22.682], [3.894, 2.836, 17.492], [2.549, 8.279, 18.653], [10.327, 7.963, 17.831], [9.395, 2.015, 22.734], [9.143, 3.039, 18.427], [4.147, 8.413, 22.312], [7.645, 1.69, 20.92], [1.772, 0.157, 13.958], [5.896, 5.826, 21.213], [5.974, 5.698, 19.039], [4.641, 5.496, 16.89], [7.612, 0.691, 17.246], [0.163, 9.492, 13.631], [2.396, 7.266, 22.737], [5.949, 8.36, 18.892], [5.895, 0.577, 21.21], [9.396, 7.266, 22.736], [4.501, 8.291, 16.887], [2.54, 0.374, 19.028], [4.144, 4.412, 20.73], [2.471, 1.415, 17.124], [7.646, 9.664, 20.725], [0.903, 9.339, 18.679], [4.144, 9.663, 20.728], [6.112, 7.123, 15.156], [2.394, 9.708, 22.685], [2.396, 0.578, 21.211], [0.647, 6.941, 20.922], [9.396, 0.578, 21.21], [5.896, 2.017, 22.736], [5.896, 4.458, 22.687], [7.769, 8.317, 17.07], [9.445, 0.063, 19.016], [7.646, 3.162, 22.311], [4.146, 1.69, 20.922], [0.963, 2.645, 17.685], [4.146, 6.939, 20.925], [7.644, 4.413, 20.728], [2.393, 4.457, 22.688], [7.586, 4.331, 18.491], [9.396, 5.827, 21.212], [7.542, 9.644, 18.594], [0.802, 0.085, 17.104], [6.821, 3.282, 16.678], [5.816, 1.838, 17.589], [4.25, 4.49, 18.561], [9.396, 4.456, 22.684], [2.338, 5.167, 18.932], [9.66, 1.385, 17.387], [5.897, 9.708, 22.684], [0.42, 4.434, 18.518], [9.36, 6.924, 16.526], [4.146, 3.162, 22.312], [5.281, 2.123, 12.922], [5.93, 3.152, 19.063], [0.5, 4.283, 14.411], [6.487, 7.877, 11.795], [5.3, 9.333, 14.961], [6.577, 4.784, 14.62], [9.288, 5.54, 19.111], [2.5, 6.901, 16.229]]}, "structure_after_r2SCAN": {"cell_angstrom": [10.5, 10.5, 28.0], "elements": "O O O O O Si O Si O O O O Si O Si O Si O Si O O O O Si O Si Si Si O Si O O O Si O Si Si O Si Si O O Si O O Si O Si O O O O O O O Si Si O O O O Si O O O O O O Si O O Si O O O O Hf O Hf Hf Hf Hf O O O O O O O Hf O O O O O O Hf O Hf Hf O O O O O O Hf O O O O Hf O Hf O O O Hf O Hf O O O O Hf O O O O O Hf Hf Hf O O Hf Hf O O Hf O Hf Hf Hf O O Tl O Ac Ac O Tl", "tags": "11101000101010011001111111101001000111111101001000110011101000000100001011211122222121222121112122121111212211212121222222112212221211111211211211111111", "positions_angstrom": [[4.482, 1.497, 10.55], [2.569, 7.738, 9.973], [3.389, 3.397, 12.09], [7.817, 4.798, 8.029], [9.785, 3.311, 11.498], [1.522, 1.25, 6.278], [5.402, 3.393, 7.772], [4.64, 0.647, 6.409], [6.017, 10.228, 12.42], [2.52, 8.545, 5.458], [3.976, 4.53, 9.82], [1.077, 5.396, 6.759], [4.501, 0.301, 9.461], [9.558, 6.74, 7.99], [8.636, 4.002, 6.873], [9.509, 1.314, 9.737], [2.882, 7.511, 11.564], [3.071, 0.876, 6.164], [10.462, 2.067, 8.632], [4.101, 8.551, 11.976], [1.523, 7.528, 12.41], [7.809, 6.688, 10.031], [2.872, 0.807, 12.565], [0.265, 4.122, 10.513], [9.732, 1.066, 12.589], [10.58, 7.824, 13.202], [5.582, 8.988, 11.44], [1.106, 8.886, 6.176], [7.62, 5.517, 12.472], [4.436, 5.568, 5.777], [0.708, 10.421, 5.715], [0.91, 3.014, 9.557], [4.964, 9.688, 5.776], [10.241, 6.297, 6.571], [1.336, 2.779, 5.673], [6.665, 1.188, 12.672], [3.132, 4.694, 11.188], [7.542, 1.752, 11.436], [3.942, 1.875, 12.063], [9.173, 1.836, 11.272], [3.627, 6.081, 11.843], [9.794, 5.119, 9.789], [2.011, 4.146, 6.305], [9.33, 7.577, 12.147], [1.316, 8.785, 7.802], [4.153, 4.334, 8.257], [9.039, 3.222, 14.124], [5.995, 3.208, 6.248], [0.04, 7.7, 5.793], [4.352, 5.691, 7.398], [10.359, 6.847, 14.505], [7.568, 1.039, 14.028], [7.597, 3.036, 6.142], [9.241, 5.176, 5.903], [2.993, 10.224, 9.341], [9.16, 1.642, 14.055], [7.922, 6.842, 11.684], [9.753, 3.099, 7.614], [8.306, 5.403, 16.732], [5.626, 4.54, 5.383], [3.855, 8.33, 7.697], [4.02, 8.399, 6.067], [4.667, 7.1, 5.331], [5.421, 1.825, 5.644], [1.115, 1.322, 7.823], [5.495, 9.591, 9.958], [2.792, 3.655, 7.658], [5.012, 0.698, 7.994], [2.661, 8.774, 8.719], [3.067, 4.83, 5.263], [1.525, 4.902, 11.124], [8.626, 5.834, 8.959], [3.158, 9.256, 14.694], [5.006, 0.1, 16.761], [3.054, 1.75, 22.582], [2.606, 1.62, 15.139], [4.816, 9.182, 18.441], [6.51, 0.125, 18.952], [8.304, 8.147, 22.155], [3.052, 5.561, 21.06], [1.303, 8.148, 22.158], [1.304, 2.897, 22.158], [8.304, 6.674, 20.767], [0.719, 4.962, 16.611], [1.303, 9.399, 20.573], [10.2, 1.104, 15.167], [1.304, 1.426, 20.768], [6.555, 7.002, 22.582], [1.304, 4.149, 20.575], [6.668, 6.778, 17.172], [10.051, 9.441, 22.529], [4.546, 2.577, 17.34], [3.177, 8.042, 18.587], [11.126, 7.674, 17.596], [10.052, 1.75, 22.581], [9.779, 2.767, 18.3], [4.804, 8.147, 22.159], [8.302, 1.424, 20.767], [1.86, 0.026, 14.179], [6.553, 5.561, 21.06], [6.615, 5.441, 18.908], [5.343, 5.199, 16.731], [8.263, 0.412, 17.122], [0.279, 9.327, 13.701], [3.053, 7.0, 22.584], [6.574, 8.137, 18.769], [6.552, 0.312, 21.057], [10.053, 7.0, 22.583], [5.059, 7.987, 16.814], [3.155, 0.124, 18.852], [4.801, 4.147, 20.576], [3.113, 1.199, 16.964], [8.303, 9.398, 20.572], [1.545, 9.116, 18.494], [4.801, 9.397, 20.574], [6.726, 6.964, 15.103], [3.051, 9.442, 22.532], [3.053, 0.312, 21.058], [1.304, 6.675, 20.768], [10.053, 0.312, 21.056], [6.553, 1.751, 22.582], [6.553, 4.193, 22.534], [8.495, 7.973, 17.096], [10.124, -0.194, 18.844], [8.303, 2.896, 22.158], [4.804, 1.425, 20.769], [1.591, 2.324, 17.661], [4.803, 6.674, 20.771], [8.301, 4.148, 20.574], [3.05, 4.192, 22.535], [8.214, 4.051, 18.337], [10.054, 5.561, 21.059], [8.183, 9.39, 18.468], [1.413, -0.163, 16.828], [7.508, 2.976, 16.581], [6.449, 1.56, 17.438], [4.911, 4.226, 18.408], [10.053, 4.19, 22.531], [2.995, 4.896, 18.76], [10.271, 1.134, 17.224], [6.554, 9.442, 22.531], [1.069, 4.138, 18.39], [9.983, 6.581, 16.472], [4.803, 2.896, 22.159], [5.344, 2.082, 12.965], [6.563, 2.876, 18.922], [1.053, 3.992, 14.271], [6.662, 7.908, 11.868], [5.507, 8.982, 14.751], [7.034, 4.582, 14.588], [9.94, 5.298, 18.932], [3.019, 6.595, 16.21]]}, "run_times": ["melt and quench of 2 cells with the learned potential PET-MAD, 64 runs (152 atoms): 2,760 to 8,044 s each on 4 vCPUs (AMD EPYC).", "r²SCAN relaxation, 127 runs (152 atoms): 263 to 1,882 s each on 16 vCPUs (AMD EPYC, Intel Xeon).", "HSE06 single point, 4 runs (152 atoms): 665 to 1,235 s each on 16 vCPUs (AMD EPYC, Intel Xeon)."]}